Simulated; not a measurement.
{"formula": "BaZrO3", "space_group": "I4/mcm", "property": "effective masses", "method": {"name": "r²SCAN without spin–orbit coupling or phonons, as the bare bands' conductivity masses, averaged over each edge's carriers at 300 K", "program": "The DFT code and BoltzTraP2 26.3.1", "known_error": "In our tests against HSE06 with spin–orbit coupling, r²SCAN's mean masses were 8% off for the electrons of 12 semiconductors and 13% off for the holes of nine, which were mostly too light."}, "notes": ["A carrier's mass is the harmonic mean over directions.", "The distance to the next band is the least at one k-point, among the states within 0.1 eV of the edge.", "The remaining notes are on the crystal's structure and ground state.", "The gap in r²SCAN is typically 20 to 30% too narrow, by our tests."], "values": {"electron_mass_mₑ": 0.56, "electron_masses_by_direction_mₑ": {"in the ab plane": 0.58, "along c": 0.54}, "electron_density_of_states_mass_mₑ": 1.5, "effective_density_of_conduction_states_at_300_K_per_cm3": 4.5e+19, "conduction_bottom_at": "Γ", "distance_to_the_next_conduction_band_eV": 0.0, "hole_mass_mₑ": 2.1, "hole_masses_by_direction_mₑ": {"in the ab plane": 2.1, "along c": 1.9}, "hole_density_of_states_mass_mₑ": 6.9, "effective_density_of_valence_states_at_300_K_per_cm3": 4.5e+20, "valence_top_at": "Γ", "distance_to_the_next_valence_band_eV": 0.0}, "structure": {"cell": {"a": 5.945, "c": 8.412}, "sites": [["Ba", "4b", 0, 0.5, 0.25], ["Zr", "4c", 0, 0, 0], ["O", "4a", 0, 0, 0.25], ["O", "8h", 0.2428, 0.7428, 0]], "relaxed_in": "r²SCAN", "starting_structure": "a calculated one from the Materials Project"}, "ground_state": {"method": "r²SCAN", "program": "dft", "energy_above_hull_meV_per_atom": 0, "magnetic_order": "none"}, "notes_on_the_results": {"notes": ["Two bands meet at the conduction bottom.", "Two bands meet at the valence top."]}, "run_times": {"this_property": ["r²SCAN single point with band energies (10 atoms, 75 k-points, bands at 40 k-points): 4 s on 4 vCPUs (AMD EPYC).", "r²SCAN single point with band energies, 5 runs (10 atoms, 75 k-points): from 5 s (bands at 185 k-points) to 11 s (bands at 320 k-points) on 16 vCPUs, summing to 40 s.", "BoltzTraP2, band interpolation and Boltzmann transport (10 atoms, 9 bands, 685 irreducible k-points): 22 s on 4 vCPUs (Intel Xeon).", "Together these used 12 vCPU-minutes."]}}